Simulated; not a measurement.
{"formula": "ZrCoSb", "space_group": "F-43m", "property": "sound speeds, the Debye temperature, and rough estimates of the thermal conductivity", "method": {"name": "Christoffel's equation for sound, starting from the crystal as relaxed in BLYP", "program": "dft", "run_in": "BLYP", "by_quantity": ["Debye temperature, longitudinal speed of sound, transverse speed of sound: BLYP, from the elastic constants"], "in_general": "The elastic constants, from strained cells in the ground state's own method, give the speeds and the Debye temperature. Cahill's model gives the conductivity of a glass, and Slack's formula a rough one for the crystal, with no scattering calculated and the anharmonicity guessed from Poisson's ratio. In our test on 51 measured crystals, with r²SCAN's elastic constants, Slack's was typically off by a factor of 2.6, either way. The ground state's own program gives the stresses. Our own scripts fit the elastic constants to them, and apply the published formulas."}, "structure": {"cell": {"a": 6.192}, "sites": [["Zr", "4a", 0, 0, 0], ["Co", "4c", 0.25, 0.25, 0.25], ["Sb", "4b", 0.5, 0.5, 0.5]], "relaxed_in": "BLYP", "starting_structure": "a calculated one from the Open Quantum Materials Database"}, "values": {"longitudinal_sound_speed_of_a_polycrystal_in_km/s": 5.23, "shear_sound_speed_of_a_polycrystal_in_km/s": 2.97, "Debye_mean_of_the_sound_speeds_in_km/s": 3.29, "highest_sound_speed_in_any_direction_in_km/s": 5.49, "lowest_sound_speed_in_any_direction_in_km/s": 2.77, "acoustic_impedance_of_a_polycrystal_in_MRayl": 39.8, "Debye_temperature_from_the_elastic_constants_in_K": 362, "least_lattice_thermal_conductivity_at_300_K_by_Cahill's_model_in_W/(m_K)": 0.77, "lattice_thermal_conductivity_at_300_K_by_Slack's_formula_in_W/(m_K)": 24.4}, "notes_on_the_results": {"notes": ["Sound, from the elastic constants by the DFT code's BLYP: in a polycrystal 5.23 km/s lengthwise and 2.97 in shear, from a bulk modulus of 119 GPa, a shear modulus of 67.1 GPa and a density of 7.61 g/cm³. Its acoustic impedance is 39.8 MRayl.", "The three waves' speeds in km/s are 5.49, 2.77 and 2.77 along a. Over all directions they range from 2.77 to 5.49.", "Debye temperature: 362 K, from a mean speed of 3.29 km/s, which is over the single crystal's directions and weights the slowest waves most.", "Cahill's model gives 0.77 W/(m K) at 300 K for the conductivity that its lattice would have as a glass, which is roughly the least that it could have.", "Slack's formula gives 24 W/(m K) at 300 K, for 3 atoms in the primitive cell and a Grüneisen parameter of 1.56, which is only guessed from Poisson's ratio, 0.26. No scattering of phonons was calculated."]}, "run_times": {"this_calculation": ["BLYP relaxation in a fixed cell for the elastic constants, 2 runs (3 atoms, 7×7×7 k-mesh, 3 steps): 9 s each on 4 vCPUs (Intel Xeon)."]}}